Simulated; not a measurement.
{"material": "amorphous SiO₂/largely crystalline HfO₂ with an oxide layer of 75% Sc and 25% C", "family": "dipole layers between amorphous silica and largely crystalline hafnia", "design": {"dopant": "Sc", "codopant": "C", "share": 25}, "added_cations_1e14_per_cm2": {"C": 1.81, "Sc": 5.44}, "method": "Learned potentials made this structure. NEP89 quenched the two films, and PET-MAD relaxed them, and then, with every mass set to 25 u, melted the middle of the stack at 5000 K, held it at 3200 K for 4.5 ps, cooled it to 1400 K in 9 ps and then to 100 K, and relaxed it. r²SCAN at 500 eV (PAW, Γ point, dipole correction) then relaxed it for up to 12 steps, towards 0.12 eV/Å. Atoms tagged 0 stayed where the potentials put them, and those tagged 2 moved as one body. The undoped stacks' and crystalline oxides' values were calculated beforehand in the DFT code, with the same PAW files. A threshold shift is the vacuum step of a blank, which is the same stack with a layer of HfO₂, less this stack's. In trials with C alone, no chain of bonds joined the silica to the hafnia in 12 of 16 cells. The shift of such a cell is that of two separate faces with the oxide between them, and not of a bonded gate stack. About half of the carbon was free CO₂.", "check_against_measurements": "This method missed its check: for six elements, differences between mean shifts were 0.32 V off, where 0.25 was allowed and predicting no change gives 0.44. That supports a large change's direction, and not its size. The other quantities are unchecked. No measured shift was compared for C. Measured with Sc alone, in other stacks: −0.05 V for a whole film of its oxide, with fixed charge taken out (Adachi et al., ECS Transactions 11(4), 157, 2007).", "limits": "There is no silicon channel, gate metal or fixed charge, and the layer was put at the interface by hand. The potentials have no explicit long-range electrostatics. PET-MAD's energies favour large dipoles more than r²SCAN's do, so it probably exaggerates differences between layers. The slab's free faces can set its gap. The melt's height is fixed by an assumed volume for each oxide, which the added thickness mostly repeats.", "note": "This is one small glass. Its step scatters from glass to glass by 0.6 to 1.2 V, depending on the layer, so only the mean of many is a prediction. A state's shares are as the DFT code divides it among the atoms, and another division would give other shares.", "zero_of_the_shifts": "The blank only adds HfO₂ to HfO₂, which should shift nothing, yet its vacuum step lies 0.26 ± 0.05 V from that of the stack with no layer, for an unknown cause. So the zero of these shifts is unsure by about that much, and those from the blank were mostly more negative than the measured ones. This layer's mean shift is negative from the blank and positive from the stack with no layer, so the calculation doesn't show which way it moves a threshold.", "threshold_shift_of_all_cells_V": {"mean": -0.112, "standard_error": 0.085, "cells": 128, "mean_from_the_stack_with_no_layer": 0.152}, "r2SCAN": {"vacuum_step_hafnia_less_silica_eV": -1.124, "slab_gap_eV": 4.116, "highest_filled_state_shares": {"Si": 0.01, "O": 0.93, "Hf": 0.02, "Sc": 0.04, "C": 0.0}, "lowest_empty_state_shares": {"Si": 0.0, "O": 0.4, "Hf": 0.6, "Sc": 0.0, "C": 0.0}, "threshold_shift_V": -0.403, "largest_force_left_eV_per_angstrom": 0.072, "dopants": {"C": {"effective_coordination_number": 2.36, "oxygen_bond_angstrom": 1.215, "share_of_its_oxygens_on_Si": 0.0, "share_of_its_oxygens_on_Hf": 0.2}, "Sc": {"effective_coordination_number": 4.34, "oxygen_bond_angstrom": 2.022, "share_of_its_oxygens_on_Si": 0.38, "share_of_its_oxygens_on_Hf": 0.71}}, "Si_O_Si_bridges": 40, "oxygens_on_one_Si": 16, "O_O_bonds": 0}, "structure_from_the_learned_potentials": {"cell_angstrom": [10.5, 10.5, 29.0], "elements": "Si O O O O O O O O O Si O Si O O Si Si Si O O O O Si O O O O O Si O O Si O O O Si Si O O O O O O O O Si O Si O O Si Si Si O Si Si Si Si O O Si O O Si O O O Si O O Si O O O Hf Hf Hf O O Hf Hf O O O O Hf O O O Hf O O Hf O O O Hf O O Hf Hf Hf O Hf O O O O Hf O Hf O O O Hf Hf O O O O Hf O Hf O Hf O O O O Hf O O O O O O O Hf O O O O Hf Hf O O Sc O O O O Sc O Sc C O Sc O O O Sc Sc O O C", "tags": "101111111000101100001001001001001111110001001000101111111000110011000111211211111111222211121212121221211221222221112122212122121222112111211222111111111111111111111", "positions_angstrom": [[4.516, 1.212, 14.022], [1.604, 3.578, 8.547], [8.928, 1.781, 9.486], [2.819, 3.469, 10.919], [7.162, 6.052, 11.992], [8.429, 9.701, 9.703], [9.465, 1.849, 12.053], [4.181, 6.226, 10.707], [5.459, 0.06, 13.326], [5.848, 6.997, 8.91], [1.526, 3.075, 7.014], [8.261, 9.441, 5.283], [9.305, 2.756, 10.704], [1.726, 1.472, 6.949], [8.458, 2.45, 15.828], [1.348, 7.17, 13.998], [8.939, 3.014, 5.929], [4.393, 4.19, 6.956], [9.164, 0.213, 7.406], [5.529, 4.785, 5.898], [3.986, 1.28, 10.272], [5.599, 0.946, 6.112], [9.341, 0.075, 5.788], [10.207, 9.872, 12.374], [7.541, 5.536, 7.467], [2.897, 3.779, 6.35], [3.386, 0.29, 14.814], [0.413, 10.182, 5.526], [8.28, 0.438, 8.726], [1.633, 7.105, 12.376], [4.138, 5.215, 8.189], [7.196, 8.347, 5.915], [0.245, 3.431, 10.66], [5.07, 8.136, 13.174], [2.784, 9.594, 10.035], [0.244, 0.925, 12.476], [2.003, 8.595, 9.05], [3.843, 2.042, 12.825], [1.435, 9.415, 7.766], [3.192, 10.084, 5.878], [8.231, 4.339, 5.226], [1.618, 1.216, 11.665], [5.116, 2.912, 7.652], [6.744, 0.899, 8.441], [8.327, 6.683, 9.703], [7.1, 5.345, 5.908], [7.702, 2.66, 6.953], [7.386, 6.855, 8.411], [5.287, 9.578, 10.778], [7.171, 6.848, 5.227], [1.584, 4.02, 10.06], [4.308, 6.494, 9.151], [3.058, 1.96, 11.423], [8.362, 4.091, 10.773], [4.227, 10.265, 9.738], [8.362, 5.69, 11.052], [5.844, 9.338, 12.303], [1.708, 10.411, 6.51], [7.702, 8.119, 7.444], [9.097, 1.572, 5.137], [5.146, 2.52, 19.173], [4.632, 1.093, 18.552], [4.488, 10.1, 8.107], [6.295, 1.896, 7.25], [0.747, 8.018, 9.989], [10.353, 7.742, 14.283], [5.653, 8.899, 5.933], [4.717, 10.113, 6.498], [10.487, 3.394, 6.44], [1.485, 5.608, 10.159], [0.835, 6.75, 11.048], [3.101, 7.488, 8.609], [4.751, 5.993, 23.862], [3.623, 6.081, 19.23], [4.23, 8.861, 14.981], [6.189, 9.496, 22.336], [9.974, 9.657, 14.61], [2.428, 8.237, 14.55], [1.243, 6.024, 20.295], [5.418, 9.557, 18.132], [2.364, 7.738, 19.664], [5.768, 3.849, 18.445], [6.316, 5.978, 20.31], [9.133, 7.803, 16.999], [2.309, 5.995, 23.811], [0.939, 2.496, 22.331], [10.001, 9.495, 23.862], [5.075, 0.746, 22.045], [8.554, 5.884, 19.125], [4.922, 6.181, 17.492], [6.459, 9.547, 20.13], [10.324, 7.746, 22.048], [1.599, 4.392, 16.053], [5.076, 7.744, 22.049], [1.313, 9.632, 20.133], [10.325, 4.246, 22.046], [8.01, 0.466, 19.69], [2.309, 2.496, 23.804], [3.697, 9.352, 19.261], [8.855, 4.244, 23.44], [6.192, 2.495, 22.341], [7.445, 4.359, 19.698], [10.001, 5.995, 23.862], [7.626, 7.559, 19.726], [6.316, 7.711, 18.218], [5.075, 4.244, 22.048], [2.35, 0.743, 21.849], [4.237, 7.919, 16.746], [0.94, 5.996, 22.336], [2.309, 9.499, 23.809], [3.603, 4.243, 23.437], [7.56, 2.498, 23.818], [7.603, 4.241, 21.855], [7.06, 0.427, 17.955], [2.441, 4.511, 19.744], [0.079, 2.474, 18.616], [7.602, 0.75, 21.856], [1.233, 2.463, 20.235], [7.602, 7.745, 21.854], [4.75, 9.494, 23.86], [3.603, 0.743, 23.434], [1.321, 4.124, 18.14], [6.189, 5.994, 22.338], [5.981, 5.347, 16.15], [3.604, 7.744, 23.438], [7.56, 9.498, 23.809], [1.225, 7.816, 18.155], [2.353, 4.247, 21.85], [6.392, 2.282, 20.219], [8.854, 7.744, 23.438], [10.003, 2.494, 23.86], [10.324, 0.744, 22.044], [8.184, 10.14, 15.027], [10.078, 5.709, 16.739], [4.75, 2.492, 23.863], [3.417, 5.073, 16.642], [0.46, 9.997, 16.282], [2.762, 0.717, 19.682], [7.56, 5.996, 23.811], [5.516, 9.998, 16.151], [8.948, 9.081, 19.534], [2.352, 7.745, 21.854], [0.94, 9.495, 22.334], [8.855, 0.745, 23.439], [8.835, 2.93, 19.434], [0.114, 2.578, 16.476], [4.71, 4.093, 15.266], [2.641, 2.87, 15.431], [9.698, 0.716, 18.625], [1.53, 5.722, 14.632], [1.772, 1.053, 18.014], [0.151, 9.461, 18.29], [3.725, 2.836, 19.9], [7.042, 0.879, 15.928], [9.581, 2.97, 15.624], [5.476, 2.091, 14.977], [5.207, 6.171, 12.365], [4.539, 4.949, 13.616], [0.503, 0.956, 14.09], [9.787, 6.439, 11.555], [8.968, 8.716, 11.213], [1.71, 1.107, 15.844], [9.945, 3.83, 14.82], [7.397, 9.024, 12.249], [9.632, 6.754, 16.898]]}, "structure_after_r2SCAN": {"cell_angstrom": [10.5, 10.5, 29.0], "elements": "Si O O O O O O O O O Si O Si O O Si Si Si O O O O Si O O O O O Si O O Si O O O Si Si O O O O O O O O Si O Si O O Si Si Si O Si Si Si Si O O Si O O Si O O O Si O O Si O O O Hf Hf Hf O O Hf Hf O O O O Hf O O O Hf O O Hf O O O Hf O O Hf Hf Hf O Hf O O O O Hf O Hf O O O Hf Hf O O O O Hf O Hf O Hf O O O O Hf O O O O O O O Hf O O O O Hf Hf O O Sc O O O O Sc O Sc C O Sc O O O Sc Sc O O C", "tags": "101111111000101100001001001001001111110001001000101111111000110011000111211211111111222211121212121221211221222221112122212122121222112111211222111111111111111111111", "positions_angstrom": [[4.566, 1.181, 13.97], [1.604, 3.578, 8.547], [8.95, 1.775, 9.468], [2.854, 3.457, 10.896], [7.197, 6.028, 11.983], [8.424, 9.688, 9.682], [9.496, 1.817, 12.024], [4.177, 6.234, 10.694], [5.485, -0.001, 13.283], [5.848, 6.997, 8.91], [1.526, 3.075, 7.014], [8.261, 9.441, 5.283], [9.333, 2.742, 10.69], [1.726, 1.472, 6.949], [8.559, 2.459, 15.597], [1.427, 7.183, 13.932], [8.939, 3.014, 5.929], [4.393, 4.19, 6.956], [9.164, 0.213, 7.406], [5.529, 4.785, 5.898], [4.015, 1.263, 10.235], [5.599, 0.946, 6.112], [9.341, 0.075, 5.788], [10.255, 9.842, 12.308], [7.541, 5.536, 7.467], [2.897, 3.779, 6.35], [3.452, 0.28, 14.787], [0.413, 10.182, 5.526], [8.28, 0.438, 8.726], [1.68, 7.115, 12.311], [4.138, 5.215, 8.189], [7.196, 8.347, 5.915], [0.27, 3.428, 10.666], [5.122, 8.074, 13.11], [2.802, 9.569, 10.041], [0.285, 0.895, 12.419], [2.014, 8.592, 9.039], [3.878, 1.991, 12.776], [1.435, 9.415, 7.766], [3.192, 10.084, 5.878], [8.231, 4.339, 5.226], [1.646, 1.198, 11.593], [5.116, 2.912, 7.652], [6.744, 0.899, 8.441], [8.338, 6.678, 9.695], [7.1, 5.345, 5.908], [7.702, 2.66, 6.953], [7.386, 6.855, 8.411], [5.314, 9.543, 10.745], [7.171, 6.848, 5.227], [1.608, 4.01, 10.06], [4.309, 6.496, 9.142], [3.088, 1.942, 11.382], [8.384, 4.073, 10.741], [4.242, 10.242, 9.731], [8.392, 5.668, 11.038], [5.889, 9.284, 12.254], [1.708, 10.411, 6.51], [7.702, 8.119, 7.444], [9.097, 1.572, 5.137], [5.253, 2.527, 19.035], [4.735, 1.097, 18.432], [4.488, 10.1, 8.107], [6.295, 1.896, 7.25], [0.75, 7.999, 9.95], [10.415, 7.699, 14.227], [5.653, 8.899, 5.933], [4.717, 10.113, 6.498], [10.487, 3.394, 6.44], [1.516, 5.598, 10.125], [0.861, 6.734, 11.01], [3.115, 7.495, 8.586], [4.876, 5.999, 23.734], [3.728, 6.091, 19.117], [4.302, 8.856, 14.891], [6.315, 9.502, 22.208], [10.043, 9.619, 14.54], [2.476, 8.298, 14.445], [1.358, 6.027, 20.169], [5.525, 9.566, 18.022], [2.47, 7.746, 19.532], [5.879, 3.845, 18.295], [6.421, 5.98, 20.176], [9.172, 7.777, 16.856], [2.435, 6.001, 23.683], [1.065, 2.501, 22.202], [10.127, 9.501, 23.734], [5.2, 0.752, 21.916], [8.646, 5.885, 18.979], [5.015, 6.188, 17.376], [6.562, 9.552, 20.005], [10.449, 7.751, 21.92], [1.687, 4.38, 15.954], [5.202, 7.75, 21.921], [1.422, 9.629, 20.013], [10.451, 4.252, 21.918], [8.108, 0.476, 19.567], [2.435, 2.502, 23.676], [3.798, 9.36, 19.127], [8.981, 4.25, 23.311], [6.318, 2.501, 22.212], [7.549, 4.367, 19.563], [10.127, 6.001, 23.734], [7.722, 7.557, 19.586], [6.409, 7.72, 18.087], [5.201, 4.25, 21.92], [2.476, 0.749, 21.72], [4.299, 7.911, 16.633], [1.066, 6.002, 22.208], [2.435, 9.505, 23.681], [3.729, 4.249, 23.308], [7.686, 2.504, 23.69], [7.729, 4.247, 21.727], [7.174, 0.449, 17.831], [2.547, 4.524, 19.61], [0.178, 2.48, 18.506], [7.728, 0.756, 21.727], [1.348, 2.464, 20.111], [7.728, 7.751, 21.726], [4.876, 9.5, 23.732], [3.729, 0.749, 23.306], [1.402, 4.134, 18.026], [6.315, 6.0, 22.21], [6.055, 5.377, 16.01], [3.73, 7.749, 23.31], [7.685, 9.504, 23.681], [1.322, 7.808, 18.032], [2.479, 4.253, 21.722], [6.494, 2.285, 20.087], [8.98, 7.75, 23.31], [10.129, 2.5, 23.731], [10.449, 0.75, 21.916], [8.261, 10.107, 14.95], [10.132, 5.687, 16.564], [4.876, 2.498, 23.734], [3.511, 5.046, 16.569], [0.518, 9.983, 16.206], [2.866, 0.73, 19.557], [7.686, 6.002, 23.683], [5.614, 9.992, 16.043], [9.036, 9.073, 19.397], [2.478, 7.751, 21.726], [1.066, 9.501, 22.206], [8.981, 0.75, 23.311], [8.943, 2.95, 19.314], [0.175, 2.557, 16.372], [4.792, 4.059, 15.203], [2.723, 2.856, 15.347], [9.819, 0.717, 18.565], [1.68, 5.75, 14.569], [1.874, 1.07, 17.901], [0.23, 9.441, 18.194], [3.839, 2.854, 19.767], [7.129, 0.878, 15.811], [9.702, 2.956, 15.457], [5.546, 2.068, 14.892], [5.234, 6.101, 12.329], [4.554, 4.846, 13.526], [0.565, 0.925, 14.024], [9.824, 6.4, 11.522], [9.004, 8.682, 11.158], [1.777, 1.088, 15.767], [10.135, 3.796, 14.66], [7.442, 8.986, 12.212], [9.669, 6.732, 16.72]]}, "run_times": ["melt and quench of 2 cells with the learned potential PET-MAD, 64 runs (165 atoms): 2,082 to 5,912 s each on 4 vCPUs (AMD EPYC, Intel Xeon).", "r²SCAN relaxation, 128 runs (165 atoms): 123 to 1,053 s each on 16 vCPUs (AMD EPYC, Intel Xeon).", "HSE06 single point, 4 runs (165 atoms): 531 to 640 s each on 16 vCPUs (AMD EPYC, Intel Xeon)."]}